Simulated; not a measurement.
{"formula": "La2ScAu3Ga4", "space_group": "P-4m2", "property": "plasma frequency and Fermi velocity", "method": {"name": "r²SCAN", "program": "The DFT code and BoltzTraP2 26.3.1", "known_error": "In our tests on 28 metals, its plasma frequencies missed the measured ones by 13% in the median and were mostly too high, most of all in the magnets Fe and FeSn, at 1.7 and 2.6 times the measured."}, "notes": ["BoltzTraP2 interpolated the bands from 252 irreducible k-points. The sums over the Fermi surface are at 300 K, without spin–orbit coupling. The plasma frequency is Drude's, unscreened. All electrons are taken to have one mean free path λ, which isn't calculated. Correlations that make electrons heavier are left out."], "structure": {"cell": {"a": 4.337, "c": 11.391}, "sites": [["La", "2g", 0, 0.5, 0.2583], ["Sc", "1a", 0, 0, 0], ["Au", "1b", 0.5, 0.5, 0], ["Au", "2g", 0, 0.5, 0.6274], ["Ga", "1c", 0.5, 0.5, 0.5], ["Ga", "1d", 0, 0, 0.5], ["Ga", "2g", 0, 0.5, 0.8512]], "relaxed_in": "r²SCAN", "starting_structure": "a calculated one from the Alexandria database"}, "values": {"plasma_frequency_eV": 3.66, "rms_fermi_velocity_1e5_m_per_s": 4.55, "resistivity_times_mean_free_path_1e-16_ohm_m2": 18.1, "lowest_plasma_frequency_eV": 2.44, "highest_plasma_frequency_eV": 4.14, "resistivity_times_mean_free_path_along_best_axis_1e-16_ohm_m2": 14.9, "resistivity_times_mean_free_path_along_worst_axis_1e-16_ohm_m2": 31.4}, "ground_state": {"method": "r²SCAN", "program": "dft", "energy_above_hull_meV_per_atom": 76, "magnetic_order": "none"}, "notes_on_the_results": {"notes": ["The plasma frequency is 4.14 eV in the ab plane and 2.44 along c, with a root mean square of 3.66. On their own k-mesh, these sums have 0.53 states per eV and atom at the Fermi level.", "The resistivity times λ is 14.9 × 10⁻¹⁶ Ω m² in the ab plane and 31.4 along c, with a harmonic mean of 18.1."]}, "run_times": {"this_property": ["r²SCAN single point with band energies (10 atoms, 200 k-points, bands at 45 k-points): 22 s on 4 vCPUs (AMD EPYC).", "r²SCAN single point with band energies, 4 runs (10 atoms, 200 k-points): from 16 s (bands at 105 k-points) to 59 s (bands at 320 k-points) on 16 vCPUs, summing to 2.1 min.", "BoltzTraP2, band interpolation and Boltzmann transport, 3 runs (10 atoms, 7 bands): from 4 s (45 irreducible k-points) to 5 s (252 irreducible k-points) on 4 vCPUs (AMD EPYC), summing to 13 s.", "Together these used 37 vCPU-minutes."]}}